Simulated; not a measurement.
{"formula": "CaF2", "space_group": "Fm-3m", "property": "the electronic and static permittivities, Born charges and optical vibrations at Γ", "method": {"name": "the dielectric response, starting from the crystal as relaxed in r²SCAN+D3", "program": "our DFT code", "run_in": "r²SCAN+D3", "as_run": ["Our DFT code calculated the response to a field and the vibrations at Γ by perturbation theory in r²SCAN+D3, for the relaxed crystal."], "by_quantity": ["birefringence: r²SCAN+D3, of the electrons alone, at long wavelengths; in size", "refractive index: r²SCAN+D3, of the electrons alone, at long wavelengths"], "in_general": "Perturbation theory gives the electronic permittivity and, except in most magnets, the Born charges. Where it can't take the ground state's functional, another stands in. Harmonic vibrations give the ions' part. Against measurements, r²SCAN's electronic permittivity was typically 5% off (HSE06's 2%), at worst 31% high or 66% low, and the top frequency 3%. Across 120 crystals, r²SCAN's static permittivity was typically 4% off below 20, and 21% above. Our DFT code gives the electrons' response and force constants. A repeat uses VASP. Our own scripts take slopes where runs give only forces or Berry phases, impose symmetry and sum rules, find the modes, and apply Gonze and Lee's formulas."}, "notes": ["Our DFT code calculated the response to a field and the vibrations at Γ by perturbation theory in r²SCAN+D3, for the relaxed crystal."], "structure": {"cell": {"a": 5.42}, "sites": [["Ca", "4a", 0, 0, 0], ["F", "8c", 0.25, 0.25, 0.25]], "relaxed_in": "r²SCAN+D3", "starting_structure": "a measured one from the Crystallography Open Database"}, "values": {"electronic_permittivity": 2.2, "static_permittivity": 7.0, "refractive_index": 1.483, "birefringence": 0, "lowest_optical_vibration_at_Γ_in_cm⁻¹": 269, "highest_vibration_at_Γ_without_the_longitudinal_shift_in_cm⁻¹": 333, "highest_vibration_at_Γ_with_the_longitudinal_shift_in_cm⁻¹": 481}, "notes_on_the_results": {"notes": ["Electronic permittivity ε∞, with the ions held: 2.20. Well below the gap and above the vibrations, the mean gives a refractive index of 1.483.", "Born charges in e, as means over directions: Ca +2.35, F −1.17.", "Static permittivity, with the ions free and the cell held: 7.02. The ions' part comes from the vibration at 269 cm⁻¹, whose kinetic energy is 51% F and 49% Ca.", "Optical vibrations at Γ, without the longitudinal shift, in cm⁻¹: 269* (×3), 333 (×3). Those marked * are infrared-active. The lowest one's kinetic energy is 51% F and 49% Ca, and the highest one's 100% F. With the field that a long polar wave brings, the highest frequency in any direction is 481 cm⁻¹, and that vibration's kinetic energy is 51% F and 49% Ca."]}, "run_times": {"this_calculation": ["Our DFT code, r²SCAN+D3 DFPT Γ-point phonons, permittivity and Born charges with their ground state (3 atoms, 6×6×6 k-mesh): 12 s on 4 vCPUs (Intel Xeon)."]}}